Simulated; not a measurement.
{"formula": "Tl3TaSe3S", "space_group": "R3m", "property": "spin–orbit splittings at the band edges", "method": {"name": "r²SCAN with spin–orbit coupling", "program": "dft", "known_error": "In our tests on 11 semiconductors with no atom heavier than tellurium, r²SCAN's split-off energies were typically 5% under the measured ones (in Carrier and Wei, arXiv:cond-mat/0403409), while its gaps are usually too narrow, and its spin splittings have had only one test against measurement (Sakano et al., arXiv:1205.3005)."}, "notes": ["The bands, and so the gap, were made self-consistent with spin–orbit coupling, with no atom moved.", "Coordinates of k are in the reciprocal axes of the conventional cell.", "The remaining notes are on the crystal's structure and ground state.", "The gap in r²SCAN+rVV10 is typically 20 to 30% too narrow, by our tests.", "With spin–orbit coupling a gap in r²SCAN+rVV10 is usually too narrow, so it needn't be nearer the real one than the gap without."], "values": {"r²SCAN_gap_without_the_coupling_eV": 2.37, "r²SCAN_gap_with_the_coupling_eV": 1.94, "valence_top_at": "near k = (0.48, 0, 0.48)", "conduction_bottom_at": "near k = (0.04, 0.92, 0.5)", "valence_spin_splitting_meV": 21, "valence_spin_splitting_coefficient_α_eV_Å": 0.44, "conduction_spin_splitting_meV": 25, "conduction_spin_splitting_coefficient_α_eV_Å": 0.27}, "structure": {"cell": {"a": 11.182, "c": 6.631}, "sites": [["Tl", "9b", 0.1596, 0.8404, 0], ["Ta", "3a", 0, 0, 0.6434], ["Se", "9b", 0.1178, 0.8822, 0.5282], ["S", "3a", 0, 0, 0.9839]], "relaxed_in": "r²SCAN+rVV10", "starting_structure": "a calculated one from the Open Quantum Materials Database"}, "ground_state": {"method": "r²SCAN+rVV10", "program": "dft", "energy_above_hull_meV_per_atom": 0, "magnetic_order": "none"}, "notes_on_the_results": {"notes": ["Without the coupling, the conduction edge at the zone-boundary point k = (0.5, 0, 0.5) has three levels within 464 meV. With it, the second pair of levels there lies 337 meV higher than the first, and the third 651 meV higher. The closest fit to one threefold level has a split-off energy of 386 meV. That doesn't count as a value, since levels so far apart may be unrelated, and fit by chance.", "Without the coupling, the valence edge isn't a threefold level that lies clear of the other bands, so it gets no split-off energy.", "Spins at the valence edge: the band's two branches lie 21 meV apart. The edge lies 0.024 Å⁻¹ from the zone-boundary point k = (0.5, 0, 0.5), where time reversal makes them meet, and 4.3 meV higher than the band there. Near that point they part by 2αk, with a linear coefficient α of 0.44 eV Å roughly along [2 1 3] and next to nothing across it. The spins keep mostly to one axis, along [0 1 0]. Their component along it makes up 99% of their squared length, with each direction of k weighted by its splitting squared. The points that are equivalent to it, or nearly, have other axes, and over them all the share is 50%. Rashba's pattern makes up 58% of the spins' squared length, with the same weights.", "Spins at the conduction edge: the band's two branches lie 25 meV apart. The edge lies 0.047 Å⁻¹ from the zone-boundary point k = (0, 1, 0.5), where time reversal makes them meet, and 6.8 meV lower than the band there. Near that point they part by 2αk, with a linear coefficient α of 0.27 eV Å across [0 0 1] and next to nothing along it. The spins circle round the point at right angles to k, in Rashba's pattern. Their component along any one axis makes up at most 50% of their squared length, with each direction of k weighted by its splitting squared. Rashba's pattern makes up 100% of the spins' squared length, with the same weights."]}, "run_times": {"this_property": ["r²SCAN single point, 2 runs (8 atoms): 17 s (54 k-points) and 19 s (6×6×6 k-mesh) on 4 vCPUs (Intel Xeon).", "r²SCAN single point with band energies, 2 runs (8 atoms, 54 k-points): 13 s (bands at 18 k-points) and 27 s (bands at 38 k-points) on 4 vCPUs (Intel Xeon).", "r²SCAN+SOC single point with band energies (8 atoms, 54 k-points, with a search for the band edges over many further k-points): 21 s on 16 vCPUs (AMD EPYC).", "Together these used 11 vCPU-minutes."]}}